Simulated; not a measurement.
{"formula": "Y2CoNiAl4", "space_group": "Amm2", "property": "Bader charges", "method": {"name": "r²SCAN, with Bader's analysis of the density", "program": "our DFT code", "known_error": "In our tests on over 100 crystals, our DFT code's and VASP's mean charges of an element differed by 0.01 e in the median, and by about 0.3 e at most, in perchlorates, where our DFT code's match a calculation with all the electrons."}, "notes": ["Sites are numbered by element in the order of the structure's list, and are given only where an element's atoms differ by 0.05 e or more.", "A Bader charge is not an oxidation state: in a salt it's usually smaller, and in an alloy it also counts how the atoms share the space.", "Our own script averages the atoms' charges, and gives any maximum of the density on a bond between two like atoms of a non-metal or metalloid to those atoms.", "Electrons between the atoms, as in an electride, count as an atom's unless the density has a maximum there.", "The remaining notes are on the crystal's structure and ground state.", "r²SCAN puts the magnetic metals Cr, Fe and Co too low in energy beside many of their compounds, so one that has been made can seem unstable, most of all where that element is among its competing phases."], "values": {"mean_charges_e": {"Y": 1.59, "Co": -3.38, "Ni": -3.12, "Al": 0.83}, "charges_of_unlike_sites_e": {"Al1": 0.87, "Al2": 0.79}, "mean_basin_volumes_Å3": {"Y": 16.1, "Co": 28.0, "Ni": 26.9, "Al": 13.7}}, "structure": {"cell": {"a": 6.9, "b": 4.01, "c": 10.237}, "sites": [["Y", "2a", 0, 0, 0], ["Y", "2b", 0.5, 0, 0.1169], ["Co", "2a", 0, 0, 0.2727], ["Ni", "2b", 0.5, 0, 0.8411], ["Al", "4c", 0.1928, 0, 0.7214], ["Al", "4c", 0.3051, 0, 0.3947]], "relaxed_in": "r²SCAN", "starting_structure": "a calculated one from the Open Quantum Materials Database"}, "ground_state": {"method": "r²SCAN", "program": "our DFT code", "energy_above_hull_meV_per_atom": 6, "magnetic_order": "none"}, "run_times": {"this_property": ["Our DFT code, r²SCAN single point with Bader charges (8 atoms, 600 k-points): 39 s on 4 vCPUs (AMD EPYC)."]}}